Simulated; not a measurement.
{"formula": "CuAl3P2Se2", "space_group": "P-4m2", "property": "point defect", "of": {"defect": "Mg on Al's site", "site": ["Al", "2f", 0.5, 0.5, 0.2558]}, "method": {"name": "HSE06 supercell at one k-point, with the atoms held where r²SCAN left them after a search in PBEsol, and corrected for its size", "program": "VASP 6.6.1, with our DFT code for the band gap and the permittivities, and pydefect 0.10.1 for the correction"}, "notes": ["Only the nearest neighbours are listed, so longer bonds may be left out.", "A shallow level's depth isn't the hybrid's own, since the model takes its mass and permittivity from the study in r²SCAN.", "The remaining notes are on the crystal's structure and ground state.", "r²SCAN puts Cu's and Ag's filled d levels too high, so such a compound's gap is typically 0.6 to 1.1 eV too narrow, and can close."], "caution": "Some of these results are doubtful; see the notes after them.", "structure": {"cell": {"a": 3.891, "c": 11.126}, "sites": [["Cu", "1a", 0, 0, 0], ["Al", "1d", 0, 0, 0.5], ["Al", "2f", 0.5, 0.5, 0.2558], ["P", "2g", 0, 0.5, 0.3773], ["Se", "2g", 0, 0.5, 0.8731]], "relaxed_in": "r²SCAN", "starting_structure": "a calculated one, made by putting other elements into a structure from the Materials Project or the Crystallography Open Database and relaxing it with the learned potential PET-OMat"}, "values": {"host_band_gap_eV": 1.91, "stable_charges": [0, -1], "transition_levels": [{"charges": "0/-1", "above_valence_band_eV": 0.18, "below_conduction_band_eV": 1.73, "kind": "shallow acceptor"}]}, "ground_state": {"method": "r²SCAN", "program": "our DFT code", "energy_above_hull_meV_per_atom": 6, "magnetic_order": "none"}, "notes_on_the_results": {"notes": ["Charges from +1 to −1 were calculated, in a supercell of 64 atoms whose images lie 11.0 Å apart. There, at one mean-value k-point, away from Γ, VASP relaxed eight defect structures with PBEsol, and then, with r²SCAN, the best at each charge that the defect held. A relaxation stops, often at its first step in the second functional, once it is predicted to gain under 4 meV more in the first or 8 meV in the second, and that gain is counted. One that runs out of steps may have up to 50 meV left. The size correction (after Kumagai and Oba) uses a static permittivity of 9.1 to 9.2 by axis. Of two sites it is on the one that is lowest at a charge of −1, by 0.29 eV in PBEsol. Its other charges were started only there, and on another site its levels may differ.", "VASP then ran HSE06 on two of the defect's structures and on the perfect cell, with the atoms held. Those are the states that were stable in r²SCAN or might become so, and the hybrid hasn't tested any other charge. The valence-band top is the perfect cell's highest level, moved by r²SCAN's step from its k-point to the true top, and the gap of 1.9 eV is HSE06's by our DFT code.", "As the Fermi level rises through the gap, the defect's charge goes from 0 to −1. (0/−1) is shallow: no deeper state of its hole was found, and a hydrogen-like model with a calculated band mass of 1.1 free-electron masses binds it by roughly 0.18 eV. No positive state was found to be stable in the gap.", "Counting from the valence-band top, the study from r²SCAN's energies, in the same gap, has (0/−1) shallow, about 0.18 eV from the valence-band top by a hydrogen-like model.", "At a charge of −1, it has 2 P at 2.49 Å and 2 Se at 2.51 Å, where Al had 2 P at 2.37 Å and 2 Se at 2.42 Å.", "In HSE06 some of the charge is in a band at a charge of 0, so that state is left out.", "These further numbers aren't settled. A state at a charge of 0 isn't counted, since some of the charge is in a band. If it is counted, then by HSE06's own states, at 0 and −1, (0/−1) lies 0.22 eV above the valence-band top. The energy of so spread a hole depends on the cell. At its one k-point, the perfect crystal's highest filled level lies 0.06 eV below the valence-band top, and the hole gains up to 0.10 eV by exchange with itself."], "on_the_method": {"known_error": "Only two deep acceptors' levels were checked, which were 0.06 and 0.13 eV deeper than measured."}}, "run_times": {"this_property": ["Our DFT code, r²SCAN single point (8 atoms, 50 k-points): 7 s on 4 vCPUs (AMD EPYC).", "Our DFT code, HSE06 single point with band energies (8 atoms, 147 k-points, bands at 3 k-points): 71 s on 16 vCPUs (AMD EPYC).", "Our DFT code, r²SCAN single point with band energies (8 atoms, 128 k-points, bands at 4 k-points): 8 s on 4 vCPUs (AMD EPYC).", "Our DFT code, r²SCAN DFPT Γ-point phonons, permittivity and Born charges with their ground state (8 atoms, 128 k-points, further k-points of its own for the field's response): 35 s on 16 vCPUs (AMD EPYC).", "pydefect, finite-size charge corrections, 8 runs: 2 to 3 s each on 4 vCPUs (AMD EPYC), summing to 19 s.", "Its runs, timed or not, include those on the perfect crystal, and the semilocal search for the defect's structures."]}}